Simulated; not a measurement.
{"formula": "Ca2MnSbO6", "space_group": "P2_1/m", "property": "orbital make-up of the electronic states", "method": {"name": "r²SCAN+U (U = 1.7 eV on Mn), with Löwdin's projections of the states", "program": "our DFT code", "known_error": "In our tests on eleven compounds of Cr to Ni, VASP's U, which acts on other orbitals than our DFT code's, gave the d states 1 to 9 points more of the valence edge, in one made the lowest empty state another band's, and moved the d states' centre up by up to 0.4 eV and the anion's p down by up to 0.6 in the five where those were compared, while another choice of orbitals often changes a share by 10 to 60% of itself."}, "notes": ["Our DFT code projects the states on free atoms' orbitals, made orthogonal by Löwdin's method, and our own script averages over energy, so counts and shares are approximate.", "A shell's centre is the mean energy of the middle 80% of its filled states, over all its element's atoms, and its marks are the means around their 10% and 90% points. Its count includes its share of the bonds, so a formally empty shell has one too.", "What a shell has below the lowest energy that is counted, as in the 2s bands of N, O and F, is left out, so its count can be short.", "Energies are from the valence-band top, and states are counted down to −12 eV, or −17 for Sb 5s. A shell may have gaps between its marks, so its centre is a mean and needn't be a level. Weight in a distant band can pull a mark far out, and the centre too.", "The U lowers the filled states of the shell that it acts on and raises the empty ones, so these figures depend on its size.", "The shares of the highest filled and the lowest empty state are means over any states that are degenerate with them. Those within 0.3 eV can differ, since a flatter band nearby can outweigh that state.", "The rest of the states lies in shells that aren't named, such as most elements' outer s, or in no orbital, as between the atoms. Most metals' empty p shells aren't projected on, so their neighbours' counts and shares take in part of that weight.", "The empty d shell of Ca is projected on for the shares, and not for the counts.", "The d shell of Ca is wide enough to take in part of the neighbours' states, so its weight in the filled states can be too high.", "These states are calculated without spin–orbit coupling, which would split Sb 5p.", "The remaining notes are on the crystal's structure and ground state.", "A real form can lie above another if it is made at high pressure or temperature. DFT can also misrank two forms, as r²SCAN puts rutile above anatase, and hcp Co above bcc.", "In our tests on oxides, the gap in r²SCAN with a U missed measured ones by 0.5 eV on average, and was about as often too wide as too narrow.", "r²SCAN+U can choose the wrong magnetic order, or give one to a crystal that really has none."], "caution": "The crystal's structure or ground state is in some doubt; see the notes after the results.", "structure": {"cell": {"a": 5.525, "b": 7.615, "c": 5.613, "beta": 93.96}, "sites": [["Ca", "2e", 0.0205, 0.25, 0.56], ["Ca", "2e", 0.5081, 0.25, 0.0388], ["Mn", "2a", 0, 0, 0], ["Sb", "2d", 0.5, 0, 0.5], ["O", "2e", 0.6018, 0.25, 0.4625], ["O", "2e", 0.9194, 0.25, 0.9653], ["O", "4f", 0.1977, 0.0473, 0.2966], ["O", "4f", 0.32, 0.0497, 0.7787]], "relaxed_in": "r²SCAN+U (U = 1.7 eV on Mn)", "starting_structure": "a calculated one from the Materials Project"}, "values": {"filled_shells": {"Mn 3d": {"electrons_per_atom": 4.9, "centre_eV": -3.46, "lower_mark_eV": -5.3, "upper_mark_eV": -0.8}, "Sb 5s": {"electrons_per_atom": 0.6, "centre_eV": -8.74, "lower_mark_eV": -9.5, "upper_mark_eV": -5.8}, "Sb 5p": {"electrons_per_atom": 1.1, "centre_eV": -5.43, "lower_mark_eV": -7.1, "upper_mark_eV": -3.2}, "O 2p": {"electrons_per_atom": 5.2, "centre_eV": -2.83, "lower_mark_eV": -5.7, "upper_mark_eV": -1.2}}, "shares_within_0.3_eV_of_the_valence_band_top_percent": {"O 2p": 55, "Mn 3d": 37, "Ca 3d": 1, "Sb 5p": 1, "Sb 5s": 1, "the rest": 5}, "shares_within_0.3_eV_of_the_conduction_band_bottom_percent": {"Mn 3d": 56, "O 2p": 32, "Sb 5s": 2, "Ca 3d": 1, "Sb 5p": 1, "the rest": 8}, "shares_of_the_highest_filled_state_percent": {"O 2p": 53, "Mn 3d": 39, "Sb 5p": 1, "Ca 3d": 1, "the rest": 6}, "shares_of_the_lowest_empty_state_percent": {"Mn 3d": 57, "O 2p": 30, "Ca 3d": 2, "Sb 5s": 2, "Sb 5p": 1, "the rest": 9}}, "ground_state": {"method": "r²SCAN+U", "program": "our DFT code", "energy_above_hull_meV_per_atom": 14, "magnetic_order": "antiferromagnetic"}, "notes_on_the_results": {"notes": ["The remaining notes are on the crystal's structure and ground state.", "Another structure of this formula, one from the Materials Project in space group P-1, lies 13 meV per atom below the crystal.", "The electrons with a U may settle in several states, and this is the lowest that a search found in this cell."]}, "run_times": {"this_property": ["Our DFT code, r²SCAN+U single point with density of states, 2 runs (40 atoms, 72 k-points, 400-point k-mesh for the density of states, spin-polarised): 4.3 min each on 16 vCPUs (AMD EPYC).", "Of these, the runs added for the analysis of the shells (methods run: r²SCAN+U) used 68 vCPU-minutes.", "Of these, the runs added for the analysis of the band edges (methods run: r²SCAN+U) used 69 vCPU-minutes.", "A calculation may also rest on runs that weren't added for it."]}}